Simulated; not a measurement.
{"formula": "RbNbOBr4", "space_group": "C2", "property": "phonon spectrum", "method": {"name": "harmonic phonons by finite displacements in r²SCAN+rVV10", "program": "The DFT code for the forces and phonopy 4.13 for the interpolation, with our own scripts for the force constants and sums", "known_error": "In our tests of r²SCAN on insulators without moments, the highest optical frequency at Γ, without any longitudinal shift, was typically 1.3% from the measured one (91 crystals) and the entropy at 298 K 1.2% (62), with nine in ten within about 6 and 4%, but one soft polar mode was 30% too low."}, "notes": ["The force constants are from frozen waves at 6 distinct wavevectors, on a superlattice that is at least 8 Å across.", "The LO–TO splitting is from Born charges and ε∞ found by perturbation theory with r²SCAN.", "The optical frequencies at Γ are without the shift of the longitudinal modes.", "The sums over the modes are given whether or not the crystal survives to each temperature, and leave out anharmonicity and thermal expansion.", "An instability between the calculated wavevectors could be missed, as could a weak one to a uniform strain.", "The Debye temperature is that of a Debye spectrum with the same mean frequency, and can lie far from the usual one, which rests on the sound waves.", "The dispersion's lines are in the reciprocal axes of the conventional cell, and run from Γ up to the wave that doubles the primitive cell. A point with * is interpolated, which is least sure for the lowest branches, and can make a real mode imaginary. At ζ = 0 the longitudinal modes have their shift for that direction. On a superlattice under 10 Å across, a low mode with * can be off by half or more, as one was in our test of HfVGe.", "Wavevectors q are in the reciprocal axes of the conventional cell.", "The remaining notes are on the crystal's structure and ground state.", "The gap of a halide in r²SCAN+rVV10 is typically 25 to 35% too narrow, by our tests."], "caution": "Some of these results are doubtful; see the notes after them.", "structure": {"cell": {"a": 13.089, "b": 4.034, "c": 7.834, "beta": 108.17}, "sites": [["Rb", "2a", 0, 0, 0], ["Nb", "2b", 0, 0.568, 0.5], ["O", "2b", 0, 0.0032, 0.5], ["Br", "4c", 0.142, 0.4947, 0.343], ["Br", "4c", 0.148, 0.4964, 0.8026]], "relaxed_in": "r²SCAN+rVV10", "starting_structure": "a calculated one, made by putting other elements into a structure from the Materials Project or the Crystallography Open Database and relaxing it with the learned potential PET-OMat"}, "values": {"has_imaginary_modes": false, "highest_frequency_cm-1": 921, "optical_frequencies_at_gamma_cm-1": [49, 70, 73, 75, 78, 84, 85, 102, 108, 127, 134, 167, 210, 224, 237, 286, 294, 735], "highest_longitudinal_frequency_at_gamma_cm-1": 822, "frequencies_at_zone_boundary_cm-1": {"q = (1, 0, 1/2)": [18, 39, 44, 49, 57, 73, 76, 76, 91, 93, 96, 108, 130, 134, 177, 208, 227, 250, 288, 313, 735], "q = (0, 0, 1/2)": [28, 32, 37, 46, 57, 73, 79, 82, 93, 94, 96, 103, 133, 136, 168, 209, 228, 246, 289, 319, 735], "q = (1, 0, 0)": [29, 31, 38, 51, 62, 73, 74, 78, 80, 85, 100, 115, 121, 134, 166, 208, 233, 251, 293, 318, 735], "q = (1/2, 1/2, 0)": [33, 44, 60, 66, 66, 81, 82, 86, 90, 96, 111, 112, 132, 161, 171, 224, 239, 269, 278, 285, 920], "q = (1/2, 1/2, 1/2)": [40, 52, 57, 64, 67, 68, 72, 90, 102, 104, 111, 115, 123, 163, 170, 224, 240, 269, 279, 284, 919]}, "dispersion_cm-1": {"(ζ, 0, 0)": {"ζ = 0": [0, 0, 0, 49, 70, 73, 75, 78, 84, 85, 102, 110, 127, 134, 167, 210, 233, 250, 292, 318, 735], "ζ = 1/4*": [9, 12, 15, 49, 70, 72, 75, 78, 83, 85, 102, 110, 127, 134, 167, 209, 233, 250, 292, 318, 735], "ζ = 1/2*": [19, 22, 28, 49, 67, 72, 75, 78, 82, 85, 102, 111, 125, 134, 166, 209, 233, 250, 293, 318, 735], "ζ = 3/4*": [26, 29, 36, 50, 64, 72, 75, 78, 81, 85, 101, 114, 123, 134, 166, 208, 233, 251, 293, 318, 735], "ζ = 1": [29, 31, 38, 51, 62, 73, 74, 78, 80, 85, 100, 115, 121, 134, 166, 208, 233, 251, 293, 318, 735]}, "(0, ζ, 0)": {"ζ = 0": [0, 0, 0, 49, 71, 73, 75, 78, 85, 88, 102, 109, 127, 139, 167, 211, 224, 237, 286, 294, 822], "ζ = 1/4*": [29, 40, 54, 57, 65, 70, 77, 77, 92, 96, 104, 114, 130, 163, 168, 224, 232, 237, 282, 288, 877], "ζ = 1/2*": [32, 44, 61, 66, 66, 81, 83, 85, 90, 96, 111, 112, 132, 161, 171, 224, 239, 269, 278, 285, 921], "ζ = 3/4*": [26, 48, 56, 60, 61, 67, 78, 79, 94, 97, 104, 114, 125, 148, 165, 228, 231, 249, 285, 297, 842], "ζ = 1": [29, 31, 38, 51, 62, 73, 74, 78, 80, 85, 100, 115, 121, 134, 166, 208, 233, 251, 293, 318, 735]}, "(0, 0, ζ)": {"ζ = 0": [0, 0, 0, 49, 70, 73, 76, 79, 84, 85, 108, 120, 127, 134, 167, 210, 229, 246, 289, 319, 735], "ζ = 1/8*": [8, 11, 16, 47, 71, 74, 75, 79, 82, 89, 107, 116, 130, 134, 167, 210, 229, 246, 289, 319, 735], "ζ = 1/4*": [16, 23, 30, 42, 67, 72, 79, 81, 82, 92, 105, 110, 132, 134, 167, 209, 229, 246, 289, 319, 735], "ζ = 3/8*": [23, 32, 36, 42, 61, 73, 79, 82, 88, 94, 100, 104, 133, 136, 167, 209, 228, 246, 289, 319, 735], "ζ = 1/2": [28, 32, 37, 46, 57, 73, 79, 82, 93, 94, 96, 103, 133, 136, 168, 209, 228, 246, 289, 319, 735]}}, "density_of_states": {"bin_width_cm-1": 50, "percent_of_modes": [12, 35, 17, 7, 12, 10, 2, 0, 0, 0, 0, 0, 0, 0, 1, 1, 1, 1, 1]}, "mean_frequency_cm-1": 164, "mean_frequency_by_element_cm-1": {"Rb": 74, "Nb": 211, "O": 428, "Br": 109}, "debye_temperature_of_the_mean_frequency_K": 315, "widest_gap_cm-1": 411, "branch_groups": [{"branches": 15, "range_cm-1": [0, 177], "kinetic_energy_percent": {"Br": 70, "Rb": 20}}, {"branches": 3, "range_cm-1": [207, 269], "kinetic_energy_percent": {"Br": 46, "Nb": 40, "O": 14}}, {"branches": 2, "range_cm-1": [278, 324], "kinetic_energy_percent": {"O": 74, "Nb": 22}}, {"branches": 1, "range_cm-1": [735, 921], "kinetic_energy_percent": {"O": 88, "Nb": 12}}], "zero_point_energy_meV_per_atom": 30.6, "vibrational_free_energy_meV_per_atom": {"50 K": 29, "100 K": 23, "200 K": -3, "298 K": -40, "600 K": -195, "1000 K": -459}, "vibrational_entropy_J_per_K_mol_atoms": {"50 K": 7.6, "100 K": 17.6, "200 K": 31.3, "298 K": 40.3, "600 K": 56.9, "1000 K": 69.5}, "isochoric_heat_capacity_J_per_K_mol_atoms": {"50 K": 11.1, "100 K": 17.5, "200 K": 21.7, "298 K": 23.1, "600 K": 24.3, "1000 K": 24.7}, "isochoric_specific_heat_at_298_K_J_per_g_K": 0.314, "mean_on_site_force_constant_N_per_m": {"Rb": 33, "Nb": 376, "O": 243, "Br": 73}, "rms_displacement_along_one_axis_at_298_K_Å": {"Rb": 0.177, "Nb": 0.111, "O": 0.133, "Br": 0.144}, "rms_displacement_along_one_axis_at_0_K_Å": {"Rb": 0.058, "Nb": 0.039, "O": 0.064, "Br": 0.051}, "rms_displacement_by_axis_at_298_K_Å": {"Rb": {"a": 0.231, "b": 0.136, "c": 0.143}, "Nb": {"a": 0.128, "b": 0.085, "c": 0.114}, "O": {"a": 0.152, "b": 0.09, "c": 0.148}, "Br": {"a": 0.141, "b": 0.153, "c": 0.137}}}, "ground_state": {"method": "r²SCAN+rVV10", "program": "dft", "energy_above_hull_meV_per_atom": 2, "magnetic_order": "none"}, "notes_on_the_results": {"notes": ["The zone's boundary is listed only where a wave doubles the cell. The softest mode there has 55% of its kinetic energy on Br and 45% on Rb. Rb moves furthest.", "The displacements are rough, since they rest on long waves that slide layers, chains or molecules past one another."]}, "run_times": {"this_property": ["r²SCAN+rVV10 single point, 25 runs (7 atoms, 128 k-points): 19 to 37 s each on 4 vCPUs (Intel Xeon), summing to 12 min.", "r²SCAN+rVV10 single point, 76 runs (14 atoms, 64 k-points): 7 to 25 s each on 16 vCPUs, summing to 20 min.", "r²SCAN DFPT permittivity and Born charges with their ground state (7 atoms, 80 k-points, further k-points of its own for the field's response): 16 s on 16 vCPUs (Intel Xeon).", "phonopy, phonon spectrum and thermal properties from given force constants (7 atoms): 2 s on 4 vCPUs (Intel Xeon).", "phonopy, phonon density of states from given force constants (7 atoms): 2 s on 4 vCPUs (Intel Xeon).", "phonopy, phonon dispersion from given force constants (7 atoms): 1 s on 4 vCPUs (Intel Xeon).", "Together these used 6.2 vCPU-hours."]}}